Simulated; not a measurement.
{"formula": "Ti8Sn2Bi", "space_group": "C2/m", "property": "magnetic moments under pressure", "method": {"name": "r²SCAN, from cells of slightly less and more volume with the shape and atoms relaxed, at 0 K", "program": "dft", "known_error": "In our tests of r²SCAN on three strongly magnetic metals, the net moment's fall with pressure was within 12% of the measured one in two of them, but three times too small in YFe₂, and in 29 crystals whose d ln m/d ln V was 1 or more, another meta-GGA found no magnetic order in half, and typically differed by a factor of two in the rest."}, "notes": ["The values leave out spin–orbit coupling.", "The remaining notes are on the crystal's structure and ground state.", "r²SCAN can give a metal moments that are too large, or that the real one lacks, and can choose the wrong order."], "values": {"log_moment_slope_with_log_volume": 1.88, "hydrostatic_bulk_modulus_GPa": 102}, "structure": {"cell": {"a": 14.122, "b": 4.642, "c": 7.171, "beta": 119.08}, "sites": [["Ti", "4i", 0.0896, 0, 0.4527], ["Ti", "4i", 0.1823, 0, 0.8984], ["Ti", "4i", 0.3506, 0, 0.8033], ["Ti", "4i", 0.4691, 0, 0.2652], ["Sn", "4i", 0.294, 0, 0.3541], ["Bi", "2a", 0, 0, 0]], "relaxed_in": "r²SCAN", "starting_structure": "a calculated one from the Alexandria database"}, "ground_state": {"method": "r²SCAN", "program": "dft", "energy_above_hull_meV_per_atom": 64, "magnetic_order": "antiferromagnetic"}, "notes_on_the_results": {"notes": ["With 2% less and more volume (steps of 0.02 in ln V), and the shape and atoms relaxed, in the same magnetic order, the pressure changes by +2.13 and −1.95 GPa, which is a bulk modulus of 102 GPa. Each 1% of volume changes a by 0.41%, b by 0.32% and c by 0.34%, and the angles too.", "The integral of the spin density's size, which is 0.84 μB per atom, changes by −3.89% when squeezed and by +3.63% when stretched, so d ln m/d ln V is 1.88."]}, "run_times": {"this_property": ["r²SCAN relaxation in a fixed cell, 9 runs (22 atoms, 210 k-points, spin-polarised): from 78 s to 3.7 min (both of those: 3 steps) on 16 vCPUs (Intel Xeon), summing to 23 min."]}}